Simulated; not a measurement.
{"formula": "Ba2SrV2O8", "space_group": "R3m", "property": "lattice thermal conductivity", "of": {"temperature_K": 300}, "method": {"name": "harmonic phonons by finite displacements in r²SCAN", "program": "Our DFT code for the forces and phonopy 4.13 for the interpolation, with our own scripts for the force constants and sums", "known_error": "In our tests of r²SCAN, 11 of 136 crystals with a measured structure had an imaginary mode, and in 7 crystals whose lowest mode was at 20i to 73i cm⁻¹, VASP's lay within 9 cm⁻¹ of it."}, "notes": ["The remaining notes are on the crystal's structure and ground state.", "In our tests on thirteen oxides of pentavalent V, the gap in r²SCAN was from 13% narrower than the measured one to 30% wider, and more often wider."], "caution": "Some of these results are doubtful; see the notes after them.", "structure": {"cell": {"a": 5.728, "c": 20.931}, "sites": [["Ba", "3a", 0, 0, 0], ["Ba", "3a", 0, 0, 0.2041], ["Sr", "3a", 0, 0, 0.4094], ["V", "3a", 0, 0, 0.6121], ["V", "3a", 0, 0, 0.7957], ["O", "3a", 0, 0, 0.5304], ["O", "3a", 0, 0, 0.8766], ["O", "9b", 0.1628, 0.8372, 0.7687], ["O", "9b", 0.1714, 0.8286, 0.3075]], "relaxed_in": "r²SCAN", "starting_structure": "a calculated one from the Materials Project"}, "values": {"conductivity_W_per_m_K": null}, "ground_state": {"method": "r²SCAN", "program": "our DFT code", "energy_above_hull_meV_per_atom": 9, "magnetic_order": "none"}, "notes_on_the_results": {"notes": ["No conductivity was calculated, since the Boltzmann equation needs every phonon to be real.", "There are imaginary modes at 4 of the 4 wavevectors that were calculated. The lowest calculated mode is 110i cm⁻¹ at Γ. It has 100% of its kinetic energy on O, and moves the atoms mostly perpendicular to c. O moves furthest. So the crystal would distort at 0 K, unless zero-point motion prevents it. Heat can make such a structure stable, which harmonic phonons can't show."]}, "run_times": {"this_property": ["Our DFT code, r²SCAN single point, 23 runs (13 atoms, 4×4×4 k-mesh): 13 to 25 s each on 4 vCPUs (AMD EPYC), summing to 6.6 min.", "Our DFT code, r²SCAN single point, 59 runs (26 atoms, 32 k-points): 9 to 26 s each on 16 vCPUs, summing to 12 min.", "Our DFT code, r²SCAN DFPT permittivity and Born charges with their ground state (13 atoms, 4×4×4 k-mesh, further k-points of its own for the field's response): 9 s on 16 vCPUs (AMD EPYC).", "phonopy, phonon spectrum and thermal properties from given force constants (13 atoms): 3 s on 4 vCPUs (AMD EPYC).", "phonopy, phonon density of states from given force constants (13 atoms): 2 s on 4 vCPUs (AMD EPYC).", "Together these used 3.6 vCPU-hours."]}}